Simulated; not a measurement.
{"formula": "Y4AuAl12", "space_group": "Im-3m", "property": "surface energy and work function", "of": {"face": "(1 1 1)", "terminations": ["Au, with 3 Al at 0.99 Å beneath it as cut", "3 Al, with Y4Al6 at 0.25 Å beneath it as cut"]}, "method": {"name": "r²SCAN on a slab", "program": "dft", "known_error": "In our r²SCAN tests, work functions were 0.2 eV too low on average and up to 0.7 (37 faces of 16 crystals), and five elements' mean surface energies within 21% of measurement; compounds' are untested."}, "notes": ["The surface stress is rough: in our test on one face of a metal, it went from 0.8 to 1.9 N/m with the mesh and the thickness.", "The cut breaks 18.5 Y–Al (3.06 to 3.09 Å), 13.9 Al–Al (2.77 to 3.06 Å) and 2.3 Au–Al (2.61 Å) bonds per nm², for the two new faces together.", "The slab's two sides differ, so its energy and stress are their means, and any pair of numbers is in the order of the terminations.", "The slab is bare and stoichiometric. A learned potential (PET-OMat) chose its cut and starting positions, from which r²SCAN relaxed it, with its middle held. A reconstruction may have been missed, and no other thickness was tried.", "The values leave out spin–orbit coupling."], "values": {"mean_surface_energy_J_per_m2": 1.25, "work_function_eV": [4.36, 4.23], "mean_tensile_surface_stress_averaged_over_directions_N_per_m": 1.7, "outer_atoms_move_out_from_slab_middle_A": [{"Au": -0.67}, {"Al": 0.22}]}, "structure": {"cell": {"a": 8.661}, "sites": [["Y", "8c", 0.25, 0.25, 0.25], ["Au", "2a", 0, 0, 0], ["Al", "12d", 0.25, 0, 0.5], ["Al", "12e", 0.301, 0, 0]], "relaxed_in": "r²SCAN", "starting_structure": "a calculated one from the Alexandria database", "slab": {"atoms": 85, "thickness_A": 12.5, "surface_cell": {"a": 12.25, "b": 12.25, "gamma": 60.0}}}, "ground_state": {"method": "r²SCAN", "program": "dft", "energy_above_hull_meV_per_atom": 19, "magnetic_order": "none"}, "run_times": {"this_property": ["The learned potential PET-OMat, first guess at the structure, which DFT may not use (17 atoms): 9 s on 4 vCPUs (AMD EPYC).", "The learned potential PET-OMat, screening and relaxations of candidate slabs, 3 runs (at most 112 atoms): from 82 s (1 face) to 2.0 min (8 faces) on 16 vCPUs, summing to 4.8 min.", "r²SCAN relaxation in a fixed cell, 5 runs (cell with vacuum): from 43 s (51 atoms, 25 k-points, 6 steps) to 6.3 min (102 atoms, 15 k-points, 7 steps) on 16 vCPUs (Intel Xeon), summing to 11 min.", "r²SCAN single point, 10 runs: from 32 s (34 atoms, 352 k-points) to 4.3 min (102 atoms, 28 k-points, cell with vacuum) on 16 vCPUs, summing to 15 min.", "Together these used 8.3 vCPU-hours.", "These runs were for 5 cuts of its faces together."]}}